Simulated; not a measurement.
{"formula": "Mg4CuAu5", "space_group": "P4/mmm", "property": "Mössbauer parameters", "of": {"nucleus": "197Au"}, "method": {"name": "r²SCAN", "program": "dft", "known_error": "Those of linear gold(I) were 11 to 38% too small, and those of square-planar gold(III) up to 1.9 mm/s off, most of all where the measured one is near zero."}, "notes": ["Spin–orbit coupling is left out, which can move the gradients at and beside Au. In our tests it moved some heavy elements' by next to nothing, and Bi's in Bi₂Se₃ by over half.", "The line was fitted to shifts from −1.47 to +2.45 mm/s, so one outside that range may be further off."], "caution": "Some of these results are doubtful; see the notes after them.", "values": {"sites": {"Au1": {"isomer_shift_mm_per_s": null, "quadrupole_splitting_mm_per_s": 0.15, "Vzz_1e21_V_per_m2": 1.39, "asymmetry": 0, "Vzz_axis": "along c"}, "Au2": {"isomer_shift_mm_per_s": null, "quadrupole_splitting_mm_per_s": -0.26, "Vzz_1e21_V_per_m2": -2.46, "asymmetry": 0, "Vzz_axis": "along c (towards a neighbouring Au)"}, "Au3": {"isomer_shift_mm_per_s": null, "quadrupole_splitting_mm_per_s": -0.06}}}, "structure": {"cell": {"a": 3.247, "c": 15.975}, "sites": [["Mg", "2g", 0, 0, 0.1888], ["Mg", "2g", 0, 0, 0.3965], ["Cu", "1a", 0, 0, 0], ["Au", "1d", 0.5, 0.5, 0.5], ["Au", "2h", 0.5, 0.5, 0.0901], ["Au", "2h", 0.5, 0.5, 0.2928]], "relaxed_in": "r²SCAN", "starting_structure": "a calculated one from the Alexandria database"}, "ground_state": {"method": "r²SCAN", "program": "dft", "energy_above_hull_meV_per_atom": 11, "magnetic_order": "none"}, "notes_on_the_results": {"notes": ["The parameters are for atoms at rest. Velocities are for the γ ray of 77.3 keV. The splitting has the sign of eQVzz, for the ground level's tabulated quadrupole moment Q of +547 mb (Stone, IAEA, INDC(NDS)-0833, 2021). A site's number counts its element's sites in the structure's order.", "At Au1 the isomer shift comes out as +4.28 mm/s.", "At Au1, a coarser mesh of k-points changes the quadrupole splitting by 0.03 mm/s.", "At Au2 the isomer shift comes out as +3.02 mm/s.", "At Au3 the isomer shift comes out as +4.28 mm/s.", "At Au3, a coarser mesh of k-points changes the quadrupole splitting by 0.03 mm/s.", "So its gradient, in 10²¹ V/m², isn't given as a value: Vzz = −0.55 along c and η = 0.", "By Löwdin's projections in the DFT code, Au1's d orbitals hold 9.83 electrons, and dxy + dx²−y² − (dxz + dyz)/2 − dz² is 0.00, with z along the axis of Vzz; Au2's d orbitals hold 9.81 electrons, and dxy + dx²−y² − (dxz + dyz)/2 − dz² is +0.01, with z along the axis of Vzz; Au3's d orbitals hold 9.83 electrons, and dxy + dx²−y² − (dxz + dyz)/2 − dz² is 0.00, with z along the axis of Vzz. These counts move charge from anions to cations, so they compare only between sites with like neighbours, and to about 0.03 electron. A positive imbalance makes Vzz more positive, but uneven p orbitals, which aren't counted, often outweigh it.", "The isomer shift is against a source in Pt, from the density at the nucleus by a straight line that is fitted to the measured shifts of 12 sites. It misses those by nearly a fifth of their range, so the shift isn't given as a value."]}, "run_times": {"this_property": ["r²SCAN single point with electric field gradients (10 atoms, 2,352 k-points): 2.4 min on 4 vCPUs (Intel Xeon).", "r²SCAN single point with electric field gradients on a coarser k-mesh as a check (10 atoms, 1,176 k-points): 29 s on 4 vCPUs (Intel Xeon).", "r²SCAN single point (10 atoms, 512 k-points): 31 s on 4 vCPUs (AMD EPYC).", "Together these used 13 vCPU-minutes."]}}